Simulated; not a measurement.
{"material": "amorphous Si₃N₄", "defect": "Os in place of Si", "method": "These results are calculated by density functional theory, in the hybrid HSE06 unless a key names another functional. The film is modelled by 6 periodic cells, with no surface, which were chosen from 32 for a low energy, a wide gap and few dangling bonds. First learned NEP potentials quenched them from the melt at about 20 K/ps and a chosen density, with springs against gas molecules, and the learned PET-MAD-S 1.6 annealed those. r²SCAN then aged each by keeping whichever of over 100 local disturbances lowered it, and r²SCAN+rVV10 relaxed it to zero stress. Plain r²SCAN then relaxed its atoms once more. Each site is a random Si atom of a cell. The film only relaxes about the defect, and isn't melted or annealed with it, so an impurity that was there during growth may be bonded otherwise. Our plane-wave PAW DFT code relaxed each charge at fixed volume and spin, first in r²SCAN (500 eV) from distorted starts and from the neighbouring charges' structures, and then in HSE06 (450 eV) from the best of those, at Γ. Spin–orbit coupling and zero-point motion are left out. Charged cells have Kumagai and Oba's correction, and vertical levels that of Gake et al., both in our own code, with the film's dielectric constants from perturbation theory in r²SCAN, at Γ in one to three of its cells.", "known_error": "In our tests, mostly on vacancies, H and main-group guests in oxides and nitrides, a site's thermodynamic level in HSE06 moved by 0.05 eV in VASP at the same structures (root mean square), by 0.2 in a cell four times as large, and by 0.2 with 60% more starts, which moved a mean of six sites by 0.1. Most hardly moved, and a few by 1 eV or more. Those starts moved HSE06's vertical levels by 0.4 eV, and formation energies in both HSE06 and r²SCAN by 0.2, apart from two sites in Si₃N₄. Where we compared them, HSE06's gaps of such cells lay from about 1.5 eV under measured ones (SiO₂ and AlN) to about 1 over (Nb₂O₅), so whether a level near an edge is in a real film's gap isn't settled.", "check_against_measurements": "We found no measured level of an identified defect in an amorphous nitride. In HSE06, eleven vertical levels in amorphous oxides were 0.9 eV from measured absorption, photoemission and detrapping energies (root mean square), which misses our bar of 0.6, though an absorption also has the attraction that these leave out. The error in a change was 1.2 eV, against 2.1 for predicting none. HSE06's thermodynamic levels in two silicate glasses failed against redox potentials in melts: under 80% of pairs were in order, and changes were worse than predicting none. A melt compensates each charge and these cells don't, and the errors follow the defect's charge, by about 1 eV for each unit.", "definitions": "A level is the Fermi level at which two relaxed charges are equal in energy, whatever barrier lies between them. A vertical level keeps the atoms of its first charge, and has no attraction between electron and hole. Each method's edges are its own highest filled and lowest empty levels of the same cell with nothing added. They can be tail states, and they and the film's own traps can lie on the miscoordinated atoms that a fast quench leaves. U is the level at which a charge gains an electron less that at which it loses one. It is given only at sites where every carrier is on or beside the defect, and the spin on the Os changes in both steps with no bond between anions made or broken, so its mean needn't be the difference of the mean levels. A carrier counts as spread if under about half of it lies in a sphere of 15 atoms' volume. So small a cell can't hold a shallow, hydrogen-like state. A state with no unpaired electron is spin-restricted. Each method has its own state of each charge, which is the lowest that it found, except that one with a spread carrier has to be 0.7 eV lower to count, and one with a carrier trapped elsewhere 0.5 eV. Charges that weren't tried can be lower, as the film itself can trap further carriers. A bond is any contact within 0.45 Å of the covalent radii's sum that no third atom bridges at over 80°. Formation energies have the Fermi level at the method's own valence edge, and exchange atoms with hcp Os and Si. They leave out what the glass itself gained, where undoing the defect shows a gain. If the Os held all the change, its formal valence would be the charge plus 4. An atom's spin or share is that in its Voronoi cell.", "charges_tried": ["+2", "+1", "0", "−1", "−2"], "site": "3 of 6", "place_angstrom": [3.81, 9.92, 6.21], "bonds_of_the_Si_that_was_there_in_r2scan": "N at 1.70, N at 1.76, N at 1.76, N at 1.85 Å", "the_host_cells_atoms_by_number_of_bonds_in_r2scan": {"N": {"2": 2, "3": 58, "4": 4}, "Si": {"4": 46, "5": 2}}, "structure_before_relaxing_made_from_the_r2scan_host": {"lattice_angstrom": [[10.363, -0.041, -0.136], [-0.044, 10.863, -0.003], [-0.137, -0.004, 10.615]], "positions_angstrom": {"N1": [3.04, 2.51, 8.43], "N2": [-0.09, 9.05, 1.24], "N3": [1.96, 9.87, 6.26], "N4": [-0.07, 11.38, 4.75], "N5": [0.28, 3.41, 8.57], "N6": [6.81, 1.57, 6.49], "N7": [0.49, 6.35, 8.91], "N8": [5.92, 7.85, 3.99], "N9": [4.31, 0.57, 6.84], "N10": [3.05, 3.86, 4.14], "N11": [4.93, 1.54, 4.39], "N12": [10.06, 4.34, 0.41], "N13": [9.51, 6.53, 1.94], "N14": [2.11, 1.58, 4.83], "N15": [7.26, 5.48, 0.38], "N16": [8.99, 7.84, 4.51], "N17": [4.69, 0.67, 9.92], "N18": [4.78, 9.0, 10.05], "N19": [0.64, 0.8, 7.42], "N20": [9.69, 5.72, 6.24], "N21": [2.15, 7.24, 5.91], "N22": [6.83, 2.34, 9.8], "N23": [4.6, 6.34, 0.4], "N24": [0.63, 3.12, 2.92], "N25": [9.13, 1.8, 0.97], "N26": [2.05, 4.66, 6.71], "N27": [8.69, 7.51, 9.84], "N28": [7.23, 5.23, 6.66], "N29": [8.1, 3.93, 2.38], "N30": [4.66, 8.51, 6.81], "N31": [4.69, 3.41, 6.43], "N32": [3.4, 6.92, 8.5], "N33": [0.88, 5.75, 4.14], "N34": [4.54, 5.79, 5.53], "N35": [4.69, 3.61, 0.44], "N36": [1.81, 2.39, 0.62], "N37": [10.05, 8.76, 7.19], "N38": [7.55, 8.2, 1.79], "N39": [2.55, 10.18, 0.77], "N40": [6.65, 3.65, 4.76], "N41": [8.69, -0.62, 2.88], "N42": [6.31, 1.79, 1.8], "N43": [3.6, 1.41, 2.37], "N44": [8.1, 1.71, 3.92], "N45": [7.56, 7.81, 6.54], "N46": [8.73, 0.95, 8.56], "N47": [0.87, 8.62, 3.64], "N48": [9.04, 2.95, 6.47], "N49": [3.75, 7.38, 2.89], "N50": [0.96, 0.48, 2.42], "N51": [7.62, 5.99, 4.08], "N52": [3.59, 9.48, 4.52], "N53": [2.67, 10.45, 8.66], "N54": [5.63, 10.14, 2.57], "N55": [8.56, 5.0, 8.76], "N56": [6.17, 7.05, 8.76], "N57": [2.23, 7.42, 0.35], "N58": [7.39, 10.55, 0.2], "N59": [5.56, 5.2, 2.7], "N60": [2.22, 4.71, 9.71], "N61": [8.18, 10.38, 5.86], "N62": [0.71, 9.08, 9.41], "N63": [2.53, 4.99, 1.76], "N64": [6.62, 9.94, 8.14], "Si65": [9.86, 1.98, 7.73], "Si66": [3.51, 10.14, 10.1], "Si67": [7.54, 6.21, 9.46], "Si68": [3.42, 2.16, 3.93], "Si69": [7.61, 0.29, 7.33], "Si70": [-0.07, 7.1, 3.56], "Si71": [3.61, 1.02, 8.36], "Si72": [1.25, 0.56, 5.87], "Si73": [4.93, 6.43, 3.76], "Si74": [6.28, 8.32, 7.52], "Si75": [5.98, 10.22, 9.72], "Si76": [1.0, 5.84, 5.91], "Si77": [5.22, 0.94, 2.8], "Si78": [7.52, 7.58, 3.44], "Si79": [2.05, 8.69, 4.9], "Si80": [8.7, 0.21, 4.36], "Si81": [7.75, 2.52, 5.39], "Si82": [1.98, 3.71, 8.28], "Si83": [2.07, 6.41, 9.5], "Si84": [8.74, 4.54, 7.14], "Si85": [10.15, 4.77, 9.37], "Si86": [2.92, 3.82, 0.46], "Si87": [9.01, 7.86, 0.9], "Si88": [2.27, 0.89, 1.43], "Si89": [0.0, 9.91, 2.71], "Si90": [6.99, 4.6, 3.44], "Si91": [5.61, 5.08, 0.93], "Si92": [0.8, 1.6, 3.7], "Si93": [5.21, 1.77, 6.05], "Si94": [1.71, 4.5, 3.22], "Si95": [7.26, 9.9, 1.81], "Si96": [1.07, 9.98, 7.97], "Si97": [3.63, 7.11, 6.8], "Si98": [0.2, 2.86, 1.2], "Si99": [5.88, 4.57, 6.0], "Si100": [3.42, 4.32, 5.73], "Si101": [7.94, 2.22, 2.23], "Si102": [5.66, 2.2, 0.15], "Si103": [3.22, 6.58, 1.46], "Si104": [8.75, 5.05, 1.27], "Si105": [8.83, 8.81, 6.04], "Si106": [4.71, 7.31, 9.63], "Si107": [1.38, 8.93, 0.37], "Si108": [10.0, 7.84, 8.69], "Si109": [8.15, 6.4, 5.68], "Si110": [8.03, 1.26, 10.16], "Si111": [4.7, 8.87, 3.36], "Os112": [3.81, 9.92, 6.21]}}, "gap_in_hse06_ev": 4.19, "gap_in_r2scan_ev": 3.3, "levels": [{"charges": "+2/+1", "above_valence_edge_in_hse06_ev": -0.33, "below_conduction_edge_in_hse06_ev": 4.52, "above_valence_edge_in_r2scan_ev": -0.66, "notes_on_hse06": ["Here it lies below the valence edge, so charge +2 is at best metastable."]}, {"charges": "+1/0", "above_valence_edge_in_hse06_ev": 0.98, "below_conduction_edge_in_hse06_ev": 3.21, "above_valence_edge_in_r2scan_ev": 0.48}, {"charges": "0/−1", "above_valence_edge_in_hse06_ev": 1.88, "below_conduction_edge_in_hse06_ev": 2.3, "above_valence_edge_in_r2scan_ev": 1.19}, {"charges": "−1/−2", "above_valence_edge_in_hse06_ev": 2.67, "below_conduction_edge_in_hse06_ev": 1.52, "above_valence_edge_in_r2scan_ev": 2.11}], "vertical_levels": [{"from_charge": "+2", "to_charge": "+1", "above_valence_edge_in_hse06_ev": 0.4, "below_conduction_edge_in_hse06_ev": 3.79}, {"from_charge": "+1", "to_charge": "0", "above_valence_edge_in_hse06_ev": 1.68, "below_conduction_edge_in_hse06_ev": 2.51}, {"from_charge": "0", "to_charge": "+1", "above_valence_edge_in_hse06_ev": -0.11, "below_conduction_edge_in_hse06_ev": 4.3, "notes_on_hse06": ["Here it lies within the valence band."]}, {"from_charge": "0", "to_charge": "−1", "above_valence_edge_in_hse06_ev": 2.96, "below_conduction_edge_in_hse06_ev": 1.23}, {"from_charge": "−1", "to_charge": "0", "above_valence_edge_in_hse06_ev": 0.84, "below_conduction_edge_in_hse06_ev": 3.35}, {"from_charge": "−1", "to_charge": "−2", "above_valence_edge_in_hse06_ev": 3.64, "below_conduction_edge_in_hse06_ev": 0.55}, {"from_charge": "−2", "to_charge": "−1", "above_valence_edge_in_hse06_ev": 1.72, "below_conduction_edge_in_hse06_ev": 2.46}], "u_by_charge_in_hse06_ev": {"+1": 1.3, "0": 0.91, "−1": 0.78}, "states_in_hse06": [{"charge": "+2", "unpaired_electrons": 0, "carriers": "on or beside the defect", "formation_energy_in_r2scan_ev": 5.79, "correction_included_in_hse06_ev": 1.16, "bonds_of_the_added_Os": "N at 1.79, N at 1.85, N at 1.98, N at 1.99, N at 2.16 Å", "other_minima": [{"uncorrected_energy_over_this_in_hse06_ev": -0.49, "unpaired_electrons": 2, "carriers": "some trapped elsewhere in the film"}], "unpaired_electrons_tried_in_either_method": [0, 2], "starts": {"HSE06": 2, "r²SCAN": 16}, "largest_force_ev_per_angstrom": 0.038, "relaxed_positions_of_atoms_that_moved_over_0.15_angstrom": {"N3": [1.8, 9.86, 6.19], "N30": [4.72, 8.35, 6.88], "N39": [2.5, 10.26, 0.59], "N53": [2.83, 10.37, 8.41], "Si74": [6.42, 8.26, 7.63], "Si97": [3.58, 6.9, 6.79], "Os112": [3.76, 9.82, 6.54]}}, {"charge": "+1", "unpaired_electrons": 1, "carriers": "on or beside the defect", "lowest_of_the_charges_tried_at_fermi_levels": "below 0.98 eV", "formation_energy_in_r2scan_ev": 5.12, "correction_included_in_hse06_ev": 0.38, "bonds_of_the_added_Os": "N at 1.84, N at 1.89, N at 1.97, N at 2.02, N at 2.21 Å", "atoms_with_most_spin": [{"atom": "Os112", "spin": 0.59}, {"atom": "N30", "spin": 0.26, "from_the_added_atom_angstrom": 1.9, "bonds": "Si at 1.76, Si at 1.77, Os at 1.89 Å"}], "other_minima": [{"uncorrected_energy_over_this_in_hse06_ev": 1.0, "unpaired_electrons": 3}], "unpaired_electrons_tried_in_either_method": [1, 3], "starts": {"HSE06": 2, "r²SCAN": 18}, "largest_force_ev_per_angstrom": 0.014, "relaxed_positions_of_atoms_that_moved_over_0.15_angstrom": {"N3": [1.81, 9.88, 6.2], "N9": [4.33, 0.76, 6.94], "N30": [4.77, 8.35, 6.81], "N39": [2.51, 10.24, 0.63], "N53": [2.82, 10.38, 8.47], "Si71": [3.64, 1.13, 8.47], "Os112": [3.75, 9.91, 6.52]}}, {"charge": "0", "unpaired_electrons": 0, "carriers": "on or beside the defect", "lowest_of_the_charges_tried_at_fermi_levels": "above 0.98 eV and below 1.88 eV", "formation_energy_in_r2scan_ev": 5.6, "bonds_of_the_added_Os": "N at 1.88, N at 1.90, N at 1.92, N at 2.06 Å", "other_minima": [{"uncorrected_energy_over_this_in_hse06_ev": 0.33, "unpaired_electrons": 2}], "unpaired_electrons_tried_in_either_method": [0, 2, 4], "starts": {"HSE06": 3, "r²SCAN": 13}, "largest_force_ev_per_angstrom": 0.02, "relaxed_positions_of_atoms_that_moved_over_0.15_angstrom": {"N1": [3.06, 2.62, 8.64], "N9": [4.2, 0.76, 6.92], "N30": [4.84, 8.3, 6.79], "N52": [3.51, 9.43, 4.37], "Os112": [4.03, 9.87, 6.14]}}, {"charge": "−1", "unpaired_electrons": 1, "carriers": "on or beside the defect", "lowest_of_the_charges_tried_at_fermi_levels": "above 1.88 eV and below 2.67 eV", "formation_energy_in_r2scan_ev": 6.8, "correction_included_in_hse06_ev": 0.0, "bonds_of_the_added_Os": "N at 1.90, N at 1.90, N at 1.94, N at 2.29 Å", "atoms_with_most_spin": [{"atom": "Os112", "spin": 0.72}, {"atom": "N3", "spin": 0.12, "from_the_added_atom_angstrom": 2.3, "bonds": "Si at 1.70, Si at 1.74, Si at 1.92, Os at 2.29 Å"}], "other_minima": [{"uncorrected_energy_over_this_in_hse06_ev": 0.09, "unpaired_electrons": 1}, {"uncorrected_energy_over_this_in_hse06_ev": 0.41, "unpaired_electrons": 3}], "unpaired_electrons_tried_in_either_method": [1, 3, 5], "starts": {"HSE06": 3, "r²SCAN": 24}, "largest_force_ev_per_angstrom": 0.014, "relaxed_positions_of_atoms_that_moved_over_0.15_angstrom": {"N1": [3.04, 2.62, 8.64], "N3": [1.79, 9.95, 6.2], "N9": [4.22, 0.72, 6.94], "N30": [4.93, 8.25, 6.79], "N32": [3.3, 7.15, 8.63], "N34": [4.67, 5.67, 5.29], "N45": [7.71, 7.75, 6.62], "N52": [3.49, 9.4, 4.38], "Si74": [6.44, 8.23, 7.59], "Si97": [3.35, 7.69, 7.05], "Os112": [4.07, 9.81, 6.14]}}, {"charge": "−2", "unpaired_electrons": 0, "carriers": "on or beside the defect", "lowest_of_the_charges_tried_at_fermi_levels": "above 2.67 eV", "formation_energy_in_r2scan_ev": 8.9, "correction_included_in_hse06_ev": 0.42, "bonds_of_the_added_Os": "N at 1.90, N at 1.91, N at 1.94 Å", "other_minima": [{"uncorrected_energy_over_this_in_hse06_ev": 0.16, "unpaired_electrons": 2}], "unpaired_electrons_tried_in_either_method": [0, 2, 4], "starts": {"HSE06": 2, "r²SCAN": 16}, "largest_force_ev_per_angstrom": 0.019, "relaxed_positions_of_atoms_that_moved_over_0.15_angstrom": {"N1": [3.02, 2.6, 8.57], "N3": [1.45, 9.9, 6.15], "N4": [-0.22, 11.68, 4.78], "N21": [2.06, 7.33, 6.01], "N30": [4.97, 8.14, 6.77], "N32": [3.28, 7.18, 8.64], "N34": [4.68, 5.65, 5.26], "N37": [9.94, 8.82, 7.34], "N44": [7.94, 1.66, 3.88], "N45": [7.7, 7.74, 6.58], "N52": [3.49, 9.43, 4.4], "Si72": [1.11, 0.63, 5.87], "Si74": [6.44, 8.2, 7.57], "Si79": [1.97, 8.8, 4.98], "Si97": [3.34, 7.84, 7.07], "Os112": [4.27, 9.78, 6.1]}}]}